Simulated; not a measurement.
{"formula": "Ni4IrCu", "space_group": "C2/m", "property": "Bader charges", "method": {"name": "r²SCAN, with Bader's analysis of the density", "program": "our DFT code", "known_error": "In our tests on over 100 crystals, our DFT code's and VASP's mean charges of an element differed by 0.01 e in the median, and by about 0.3 e at most, in perchlorates, where our DFT code's match a calculation with all the electrons."}, "notes": ["A Bader charge is not an oxidation state: in a salt it's usually smaller, and in an alloy it also counts how the atoms share the space.", "Our own script averages the atoms' charges, and gives any maximum of the density on a bond between two like atoms of a non-metal or metalloid to those atoms.", "Electrons between the atoms, as in an electride, count as an atom's unless the density has a maximum there.", "The values leave out spin–orbit coupling.", "The remaining notes are on the crystal's structure and ground state.", "r²SCAN can give a metal moments that are too large, or that the real one lacks, and can choose the wrong order."], "values": {"mean_charges_e": {"Ni": 0.11, "Ir": -0.57, "Cu": 0.13}, "mean_basin_volumes_Å3": {"Ni": 10.4, "Ir": 16.2, "Cu": 10.4}}, "structure": {"cell": {"a": 4.371, "b": 7.571, "c": 4.383, "beta": 109.49}, "sites": [["Ni", "4g", 0, 0.3328, 0], ["Ni", "4h", 0, 0.1679, 0.5], ["Ir", "2a", 0, 0, 0], ["Cu", "2d", 0, 0.5, 0.5]], "relaxed_in": "r²SCAN", "starting_structure": "a calculated one from the Alexandria database"}, "ground_state": {"method": "r²SCAN", "program": "our DFT code", "energy_above_hull_meV_per_atom": 37, "magnetic_order": "ferromagnetic"}, "run_times": {"this_property": ["Our DFT code, r²SCAN single point with Bader charges (6 atoms, 11×11×11 k-mesh, spin-polarised): 57 s on 16 vCPUs (AMD EPYC)."]}}